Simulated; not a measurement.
{"formula": "Y2IrGa3", "space_group": "Cm", "property": "Bader charges", "method": {"name": "r²SCAN, with Bader's analysis of the density", "program": "our DFT code", "known_error": "In our tests on over 100 crystals, our DFT code's and VASP's mean charges of an element differed by 0.01 e in the median, and by about 0.3 e at most, in perchlorates, where our DFT code's match a calculation with all the electrons."}, "notes": ["Sites are numbered by element in the order of the structure's list, and are given only where an element's atoms differ by 0.05 e or more.", "A Bader charge is not an oxidation state: in a salt it's usually smaller, and in an alloy it also counts how the atoms share the space.", "Our own script averages the atoms' charges, and gives any maximum of the density on a bond between two like atoms of a non-metal or metalloid to those atoms.", "Electrons between the atoms, as in an electride, count as an atom's unless the density has a maximum there.", "The values leave out spin–orbit coupling."], "values": {"mean_charges_e": {"Y": 1.67, "Ir": -1.89, "Ga": -0.49}, "charges_of_unlike_sites_e": {"Ga1": -0.6, "Ga2": -0.63, "Ga3": -0.23}, "mean_basin_volumes_Å3": {"Y": 15.6, "Ir": 27.4, "Ga": 19.9}}, "structure": {"cell": {"a": 10.404, "b": 4.275, "c": 7.104, "beta": 131.51}, "sites": [["Y", "2a", 0, 0, 0], ["Y", "2a", 0.0975, 0, 0.6061], ["Ir", "2a", 0.3885, 0, 0.6092], ["Ga", "2a", 0.3805, 0, 0.2163], ["Ga", "2a", 0.7039, 0, 0.0017], ["Ga", "2a", 0.7186, 0, 0.4175]], "relaxed_in": "r²SCAN", "starting_structure": "a calculated one from the Alexandria database"}, "ground_state": {"method": "r²SCAN", "program": "our DFT code", "energy_above_hull_meV_per_atom": 36, "magnetic_order": "none"}, "run_times": {"this_property": ["Our DFT code, r²SCAN single point with Bader charges (6 atoms, 768 k-points): 54 s on 4 vCPUs (AMD EPYC)."]}}